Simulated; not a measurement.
{"formula": "Rh2Al5", "space_group": "P6_3/mmc", "property": "dilute substitutional solute", "of": {"solute": "Sr"}, "method": {"name": "r²SCAN supercell, relaxed in a fixed cell and corrected for its strain", "program": "dft", "known_error": "In pure non-magnetic metals, plain r²SCAN missed 22 measured heats of solution by 0.13 eV on average and up to 0.5, 32 changes of volume by 0.6 Å³ and up to 3.8, with transition metals' the worst, and 18 bindings with a vacancy by 0.07 eV and up to 0.2, and all three heats at saturation were 0.3 to 0.7 eV too high; no compound was checked."}, "notes": ["One atom of Sr took the place of one of Al or Rh in a supercell of 84 atoms that repeats every 11.1 Å, and the atoms were relaxed in the fixed cell. Each of five unlike sites was calculated.", "An element's sites are numbered in the order in which the structure lists them."], "structure": {"cell": {"a": 7.898, "c": 7.838}, "sites": [["Rh", "2c", "1/3", "2/3", 0.25], ["Rh", "6h", 0.8703, 0.7406, 0.25], ["Al", "2a", 0, 0, 0], ["Al", "6h", 0.5282, 0.0564, 0.25], ["Al", "12k", 0.192, 0.384, 0.0596]], "relaxed_in": "r²SCAN", "starting_structure": "a calculated one from the Materials Project"}, "values": {"replaces": "Al", "site": ["Al", "6h", 0.5282, 0.0564, 0.25], "heat_of_solution_from_its_element_eV": 1.8, "chemical_potential_of_the_replaced_atom_for_that_heat_from_its_element_eV": -0.3, "heat_of_solution_at_saturation_eV": 2.26, "change_of_volume_Å3_per_solute_atom": 17.3}, "ground_state": {"method": "r²SCAN", "program": "dft", "energy_above_hull_meV_per_atom": 0, "magnetic_order": "none"}, "notes_on_the_results": {"notes": ["Its heat of solution on Al2 is 1.80 eV, counted from fcc Sr (space group Fm-3m, ferromagnetic in r²SCAN, unlike the real metal; the moments lower that metal by about 8 meV per Sr atom). That is for the growth of the host that favours the solute most, with a chemical potential, counted from the element at 0 K, of −0.30 eV for Al, in equilibrium with solid RhAl from the Materials Project. The heat would be 2.91 eV on Al3, 4.57 eV on Rh1, 4.83 eV on Rh2 and 5.02 eV on Al1, in the growth that favours each. So those differences needn't be site preferences. The Sr prefers the site of Al2 to that of Rh1 by 3.46 eV where the host is grown poorest in Al, and the site of Al2 to that of Rh1 by 2.49 eV where it is poorest in Rh. At saturation the heat on Al2 is 2.26 eV, with chemical potentials, counted from the elements at 0 K, of −0.46 eV for Sr and −0.30 eV for Al, in equilibrium with solid RhAl from the Materials Project and solid Sr₃Rh₄Al₁₂ (structure by analogy). That heat depends on how stable solid Sr₃Rh₄Al₁₂ really is, for which only a predicted structure was used. The higher the heat at saturation, the less dissolves.", "With the Sr on Al2, relaxing moves the nearest atoms: 3 Rh by up to 0.34 Å outwards; 4 Al by 0.01 Å inwards. The Sr ends 0.58 Å off the site, and as nearest neighbours has 3 Rh at 2.75 to 3.24 Å and 10 Al at 3.00 to 3.18 Å. By the cell's stress and the host's bulk modulus, each atom of Sr would swell the crystal by 17.3 Å³, or 115% of a mean atom's volume. For the fixed cell's strain, 0.07 eV has been taken off its energy there. For a large misfit, larger cells changed the heats by up to 0.2 eV in our three tests, and may change them by more. This state has no moments, and no run started with one on the solute.", "On Al3 the Sr would change the volume by +16.8 Å³, ends 0.64 Å off the site, and has 2 Rh at 2.60 to 2.72 Å and 8 Al at 3.02 to 3.11 Å. On Rh1 it would change the volume by +16.0 Å³, ends 1.85 Å off the site, and has 7 Al at 2.76 to 3.16 Å and 2 Rh at 2.98 to 3.29 Å. On Rh2 it would change the volume by +23.7 Å³, ends 1.03 Å off the site, and has 2 Rh at 2.67 to 3.16 Å and 7 Al at 2.73 to 3.00 Å. On Al1 it would change the volume by +23.1 Å³, and has 6 Rh at 2.78 Å and 6 Al at 2.91 Å.", "No site between the atoms was calculated. Each cell was relaxed again after the Sr had been pushed 0.3 Å off its place, so that no symmetry could hold it. That lowered the cell's energy by 2.66 eV for the lone Sr on Rh1 and 0.37 eV for the lone Sr on Rh2, and the results above are for those forms. A lower form may still have been missed. Zero-point motion and the entropy of vibrations are left out."]}, "run_times": {"this_property": ["Choice of a supercell: 2 s on 16 vCPUs (AMD EPYC).", "r²SCAN single point, 17 runs: from 42 s (84 atoms, 3×3×3 k-mesh, spin-polarised) to 6.0 min (84 atoms, 175 k-points) on 16 vCPUs, summing to 47 min.", "r²SCAN relaxation in a fixed cell, 17 runs (84 atoms, 3×3×3 k-mesh): from 22 s (4 steps) to 4.5 min (17 steps) on 16 vCPUs, summing to 32 min.", "Together these used 21 vCPU-hours.", "Its runs, timed or not, include those on the perfect crystal, but not any shared ones behind its elements' energies and its competing phases."]}}